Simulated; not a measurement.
{"formula": "Rb2U3RuO12", "space_group": "R-3m", "property": "refractive index and optical absorption", "method": {"name": "r²SCAN by independent particles, moved to HSE06's gap, without excitons, local fields, phonons or spin–orbit coupling", "program": "dft", "known_error": "We have no test on magnets, and in our tests on 54 other crystals with direct gaps over 1.2 eV, it missed the refractive index measured below the gap by 3% on average."}, "notes": ["Spin–orbit coupling, which is left out, may change the gap and this spectrum.", "The onsets share the error of HSE06's gap. In our one test on a magnet of a 4d or 5d metal HSE06's gap was about 2 eV wider than the measured one, and in 44 magnetic insulators of 3d metals it missed by 0.7 eV on average.", "The remaining notes are on the crystal's structure and ground state.", "The magnetic orders were compared without spin–orbit coupling, which is strong on Ru, and can change which is lowest.", "r²SCAN can choose the wrong magnetic order, or give one to a crystal that really has none."], "caution": "Some of these results are doubtful; see the notes after them.", "structure": {"cell": {"a": 7.865, "c": 17.961}, "sites": [["Rb", "6c", 0, 0, 0.3669], ["U", "9d", 0.5, 0, 0.5], ["Ru", "3a", 0, 0, 0], ["O", "18h", 0.1198, 0.8802, 0.9391], ["O", "18h", 0.1274, 0.8726, 0.1955]], "relaxed_in": "r²SCAN", "starting_structure": "a calculated one from the Alexandria database"}, "values": {"refractive_index_at_long_wavelengths": 2.15, "electronic_permittivity": 4.6, "refractive_index_at_589_nm": 2.32, "refractive_index_at_589_nm_by_polarisation": {"across c": 2.26, "along c": 2.43}, "birefringence_at_long_wavelengths": 0.111, "birefringence_at_589_nm": 0.17, "abbe_number": null, "onset_of_direct_absorption_at_1_per_μm_eV": 2.11, "onset_above_band_gap_eV": 0.2, "onset_of_direct_absorption_at_10_per_μm_eV": 2.98, "direct_absorption_at_589_nm_per_μm": 0.97, "efficiency_of_an_ideal_solar_cell_0.5_μm_thick_by_direct_absorption_percent": 16.9}, "ground_state": {"method": "r²SCAN", "program": "dft", "energy_above_hull_meV_per_atom": 58, "magnetic_order": "antiferromagnetic"}, "notes_on_the_results": {"notes": ["Every transition is moved up by 1.42 eV, which makes the least direct gap 1.91 eV, as in HSE06. That is also its band gap.", "The transition across r²SCAN's least direct gap is forbidden or nearly so: its Kane energy 2|p|²/m is under 0.01 eV. No transition at that point up to 3.0 eV higher has a mean Kane energy of 1 eV.", "Some polarisation reaches 1 per μm at 2.01 eV, and each has done so by 2.26 eV. But they don't all reach it at once until 2.79 eV. By axis, it is first reached at 2.20 eV across c and 2.08 eV along c.", "Up to 9 eV, the mean ε₂, smoothed by 0.1 eV, has peaks of 1.6 at 3.1 eV, 4.5 at 4.9 eV and 4.3 at 7.6 eV.", "Light of 589 nm lies above the direct gap, so the index there is the real part of a complex one, which we haven't tested and which can change fast with the wavelength. The mean index rises by 0.1207 from 656 to 486 nm, for an Abbe number of 11.0, which doesn't count, since the crystal absorbs at or near those wavelengths.", "Sunlight (AM1.5G) offers 16.7 mA/cm² above the band gap of 1.91 eV, of which a film 500 nm thick on a mirror, with no reflection at its front, absorbs 11.5. With only the radiative loss of a perfect absorber with that gap, a film's efficiency would be 16.9%. That is as uncertain as the absorption near the edge.", "The shift exceeds the gap that it corrects, so the strength of the absorption near the edge is uncertain. Where that absorption is strong, the index is uncertain too, even at long wavelengths. In a magnet one shift for all transitions is crude, and those within an ion's own shell, which colour many such crystals, are missing. Its magnetic order, with its orbitals, has less symmetry than the given structure, and so adds to any difference between polarisations. Domains, or warmth, would average that part out. With uranium, spin–orbit coupling could lower the edge by anything from almost nothing to about 1.2 eV, and no value from this spectrum is corrected for that. If p, d or f levels of uranium form a band edge, spin–orbit coupling mixes them, which can brighten a weak or forbidden transition, though not one that parity forbids, and can shrink the spread between polarisations. r²SCAN misplaces the f levels of uranium, so the transitions from or to them are unreliable.", "The order of its spins splits polarisations that the given structure makes alike, so the spread of the onsets is unsure, and the birefringence may owe something to that order.", "HSE06 can hold up moments and open a false gap in a compound of a 4d or 5d metal that is really a metal, as many ruthenates and molybdates are.", "The remaining notes are on the crystal's structure and ground state.", "In its magnetic order, a distortion strains the crystal by up to 0.4% and shifts atoms by up to 0.07 Å, which is averaged out in the structure that is given.", "The ground state's band edges weren't searched for again with spin–orbit coupling, so its gap with that may be too wide.", "Without a U, the gap in r²SCAN of a compound with moments on an open d shell can be several times too narrow."]}, "run_times": {"this_property": ["HSE06 single point with band energies (36 atoms, 12 k-points, bands at 9 k-points, spin-polarised): 11 min on 32 vCPUs (Intel Xeon).", "r²SCAN single point with independent-particle optics, 2 runs (36 atoms, 108 k-points, spin-polarised): 7.6 min (1 k-point for the optics, 125 empty bands) and 2.2 h (209 empty bands, k·p interpolation between the k-points) on 16 vCPUs (Intel Xeon).", "Together these used 43 vCPU-hours."]}}